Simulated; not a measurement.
{"formula": "Li7VAs4", "space_group": "C2/c", "property": "spin–orbit splittings at the band edges", "method": {"name": "r²SCAN with spin–orbit coupling", "program": "dft", "known_error": "In our tests on 11 semiconductors with no atom heavier than tellurium, r²SCAN's split-off energies were typically 5% under the measured ones (in Carrier and Wei, arXiv:cond-mat/0403409), while its gaps are usually too narrow, and its spin splittings have had only one test against measurement (Sakano et al., arXiv:1205.3005)."}, "notes": ["The bands, and so the gap, were made self-consistent with spin–orbit coupling, with no atom moved.", "The crystal has an inversion, which with time reversal keeps every level twofold, so no band's spins are split.", "Coordinates of k are in the reciprocal axes of the conventional cell.", "The remaining notes are on the crystal's structure and ground state.", "The gap in r²SCAN is typically 20 to 30% too narrow, by our tests."], "values": {"r²SCAN_gap_without_the_coupling_eV": 1.15, "r²SCAN_gap_with_the_coupling_eV": 1.14, "valence_top_at": "near k = (0.42, 0.49, −0.54)", "conduction_bottom_at": "near k = (1, 0.08, 0)", "valence_spin_splitting_meV": 0, "valence_spin_splitting_coefficient_α_eV_Å": 0, "conduction_spin_splitting_meV": 0, "conduction_spin_splitting_coefficient_α_eV_Å": 0}, "structure": {"cell": {"a": 13.306, "b": 6.031, "c": 11.94, "beta": 116.71}, "sites": [["Li", "4e", 0, 0.2387, 0.25], ["Li", "8f", 0.0009, 0.2503, 0.0083], ["Li", "8f", 0.2404, 0.2272, 0.1212], ["Li", "8f", 0.2502, 0.2738, 0.6241], ["V", "4e", 0, 0.7391, 0.25], ["As", "8f", 0.1171, 0.0392, 0.6941], ["As", "8f", 0.1163, 0.4828, 0.923]], "relaxed_in": "r²SCAN", "starting_structure": "a calculated one from the Materials Project"}, "ground_state": {"method": "r²SCAN", "program": "dft", "energy_above_hull_meV_per_atom": 0, "magnetic_order": "none"}, "notes_on_the_results": {"notes": ["Without the coupling, neither edge is a threefold level that lies clear of the other bands, so no split-off energy is given."]}, "run_times": {"this_property": ["r²SCAN+SOC single point with band energies (24 atoms, 24 k-points, with a search for the band edges over many further k-points): 40 s on 16 vCPUs (Intel Xeon)."]}}